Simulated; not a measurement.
{"series": "Si between two crystals of Mo(110)", "what_changes": "its amount", "about": "These values are gathered from the members' own records, and the series may have further members that aren't given here. A pair of members is compared in the methods that have both. The methods disagree on it if two put it in opposite orders, each by more than any stated margin, and it's otherwise too close to tell if one is within that margin. Signs are counted likewise. A percentage is null where the mean size is within the margin. Agreement between methods doesn't show that they're right.", "quantities": [{"quantity": "the specific resistance at 300 K, in fΩ m²", "methods_and_checks": ["Landauer transmission at zero bias between perfect leads, by plane-wave DFT, with every method on one structure. The value is 1/G − (1/G₁ + 1/G₂)/2, where G₁ and G₂ are the ballistic conductances of the two leads alone. A join with foreign atoms is in the lowest form that was found with the conductors' faces free to rearrange, and not as a process would leave it. Leads of one conductor are aligned or twinned, so their clean join has no ordinary grain boundary and little or no resistance, whereas two conductors' has its own. Its values can differ twofold between nearly tied forms, or between repeats. This method missed its lab check. On sharp joins of 27 pairs of elemental metals, the main method differed from the resistances measured in cold, mostly sputtered multilayers by a factor of 1.8 on average, with 16 too high, and several off by over threefold. A magnet counted by a quarter of the sum of its two spins' resistances. Without the 4 pairs that mix most in those samples the mean factor was 1.6. Where two pairs' measurements differ by over 75%, it ordered them rightly 83% of the time. Through a layer of h-BN it was many orders of magnitude under the one measurement, whose transferred sheet may not have been in clean contact. We found no usable measurement for a conducting liner, a residue or a compound's join."], "members": [{"member": "about 3 Si atoms per nm²", "note": "It has 3.6 per nm². From the bottom up, the repeat's layers of atoms around the Si are 8 Mo / 7 Mo + 1 Si / 7 Mo + 1 Si / 8 Mo, with 2.2, 2.2 and 2.2 Å between their mean heights. The plane there that the fewest bonds between the leads' atoms cross has 76% as many as in the lower crystal, counting a bond as fading from 2.81 to 3.14 Å.", "r²SCAN": 0.558, "PBEsol": 0.533, "LAK": 0.593}, {"member": "about 7.5 Si atoms per nm²", "note": "It has 7.1 per nm². From the bottom up, the repeat's layers of atoms around the Si are 8 Mo / 7 Mo + 1 Si / 6 Mo + 2 Si / 7 Mo + 1 Si / 8 Mo, with 2.2, 2.2, 2.2 and 2.2 Å between their mean heights. The plane there that the fewest bonds between the leads' atoms cross has 65% as many as in the lower crystal, counting a bond as fading from 2.81 to 3.14 Å.", "r²SCAN": 1.2, "PBEsol": 1.12, "LAK": 1.3}, {"member": "about 12 Si atoms per nm²", "note": "It has 12.5 per nm². From the bottom up, the repeat's layers of atoms around the Si are 8 Mo / 6 Mo + 2 Si / 5 Mo + 3 Si / 6 Mo + 2 Si / 8 Mo, with 2.2, 2.1, 2.1 and 2.2 Å between their mean heights. The plane there that the fewest bonds between the leads' atoms cross has 48% as many as in the lower crystal, counting a bond as fading from 2.81 to 3.14 Å. Other forms, in r²SCAN: 2.03 (0.06 J/m² higher) and 1.61 (0.07 J/m² higher).", "r²SCAN": 1.52, "PBEsol": 1.4, "LAK": 1.67}], "agreement": {"margin": 0.02, "all methods": {"on_each_member's_sign": {"agree": 3, "disagree": 0}, "on_each_pair's_order": {"agree": 3, "disagree": 0}}, "PBEsol against r²SCAN": {"on_each_member's_sign": {"agree": 3, "disagree": 0}, "on_each_pair's_order": {"agree": 3, "disagree": 0}, "mean_difference": -0.075, "mean_absolute_difference_as_percent_of_the_mean_size": 6.9, "mean_absolute_difference_in_changes_between_members_as_percent_of_their_mean_size": 9.9}, "LAK against r²SCAN": {"on_each_member's_sign": {"agree": 3, "disagree": 0}, "on_each_pair's_order": {"agree": 3, "disagree": 0}, "mean_difference": 0.095, "mean_absolute_difference_as_percent_of_the_mean_size": 8.7, "mean_absolute_difference_in_changes_between_members_as_percent_of_their_mean_size": 12.0}}}, {"quantity": "the least work of separation that was found, with the foreign atoms free to take either face, in J/m²", "methods_and_checks": ["Plane-wave DFT, at 0 K, with the other methods as single points. A join with foreign atoms is in the lowest form that was found with the conductors' faces free to rearrange, and not as a process would leave it. Leads of one conductor are aligned or twinned, so their clean join has no ordinary grain boundary and little or no resistance, whereas two conductors' has its own. Its values can differ twofold between nearly tied forms, or between repeats. The work of separation is the least that was found for a cut at the join, with the foreign atoms free to take any place on either face, so a fast crack may need more. The leads' atoms only relax after each such move, though that can rebuild a face. None comes from or goes to the bulk on parting, so the faces keep any vacancies of the join. Works of adhesion missed our lab check, on 12 similar pairs, nearly all with Cu. Clean cells at 0 K differed from the measurements, most of which were made hot, by 99% of their size on average (10 too high)."], "members": [{"member": "about 3 Si atoms per nm²", "note": "It has 3.6 per nm². From the bottom up, the repeat's layers of atoms around the Si are 8 Mo / 7 Mo + 1 Si / 7 Mo + 1 Si / 8 Mo, with 2.2, 2.2 and 2.2 Å between their mean heights. The plane there that the fewest bonds between the leads' atoms cross has 76% as many as in the lower crystal, counting a bond as fading from 2.81 to 3.14 Å. On parting, 1 Mo of the leads moved by over 1 Å (up to 2.8), and the work includes whatever that rebuilding gains.", "r²SCAN": 5.44, "PBEsol": 5.66, "RPBE": 4.71}, {"member": "about 7.5 Si atoms per nm²", "note": "It has 7.1 per nm². From the bottom up, the repeat's layers of atoms around the Si are 8 Mo / 7 Mo + 1 Si / 6 Mo + 2 Si / 7 Mo + 1 Si / 8 Mo, with 2.2, 2.2, 2.2 and 2.2 Å between their mean heights. The plane there that the fewest bonds between the leads' atoms cross has 65% as many as in the lower crystal, counting a bond as fading from 2.81 to 3.14 Å. On parting, 3 Mo of the leads moved by over 1 Å (up to 2.7), and the work includes whatever that rebuilding gains.", "r²SCAN": 4.74, "PBEsol": 5.05, "RPBE": 4.09}, {"member": "about 12 Si atoms per nm²", "note": "It has 12.5 per nm². From the bottom up, the repeat's layers of atoms around the Si are 8 Mo / 6 Mo + 2 Si / 5 Mo + 3 Si / 6 Mo + 2 Si / 8 Mo, with 2.2, 2.1, 2.1 and 2.2 Å between their mean heights. The plane there that the fewest bonds between the leads' atoms cross has 48% as many as in the lower crystal, counting a bond as fading from 2.81 to 3.14 Å. On parting, 6 Mo of the leads moved by over 1 Å (up to 3.3), and the work includes whatever that rebuilding gains.", "r²SCAN": 3.55, "PBEsol": 3.9, "RPBE": 3.04}], "agreement": {"margin": 0.05, "all methods": {"on_each_member's_sign": {"agree": 3, "disagree": 0}, "on_each_pair's_order": {"agree": 3, "disagree": 0}}, "PBEsol against r²SCAN": {"on_each_member's_sign": {"agree": 3, "disagree": 0}, "on_each_pair's_order": {"agree": 3, "disagree": 0}, "mean_difference": 0.293, "mean_absolute_difference_as_percent_of_the_mean_size": 6.4, "mean_absolute_difference_in_changes_between_members_as_percent_of_their_mean_size": 6.9}, "RPBE against r²SCAN": {"on_each_member's_sign": {"agree": 3, "disagree": 0}, "on_each_pair's_order": {"agree": 3, "disagree": 0}, "mean_difference": -0.63, "mean_absolute_difference_as_percent_of_the_mean_size": 13.8, "mean_absolute_difference_in_changes_between_members_as_percent_of_their_mean_size": 11.6}}}]}